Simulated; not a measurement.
{"formula": "ZnAlBS4", "space_group": "I-4", "property": "infrared spectrum", "method": {"name": "r²SCAN, from the harmonic vibrations at Γ and the Born charges", "program": "dft", "known_error": "In our tests of r²SCAN on 200 measured infrared and Raman lines of 41 crystals, half of the frequencies were within 1.6% and nine in ten within 7%, soft ones worst, but no intensity was compared with a measurement."}, "notes": ["By symmetry, the optical modes are 3A, seen in Raman spectra alone; and 5B + 5E, seen in both Raman and infrared spectra.", "Only a few kinds of bond are examined in naming a mode's motion, so it may also stretch others.", "The lines are at their harmonic, transverse frequencies. Stability away from Γ wasn't calculated. Intensities are areas, averaged over directions and for a mole of the formula as it's written. A relative one has the largest as 100, and is null where symmetry forbids the line. Brackets give the direction of the field that is absorbed. Only the main shares of the kinetic energy are given.", "The remaining notes are on the crystal's structure and ground state.", "The gap in r²SCAN is typically 20 to 30% too narrow, by our tests."], "values": {"infrared_active_lines": 10, "strongest_line_cm-1": 649, "its_intensity_km_per_mol": 978, "total_intensity_km_per_mol": 2960, "highest_polar_longitudinal_frequency_cm-1": 681, "lines": [{"frequency_cm-1": 126, "symmetry": "E (⊥ c)", "relative_intensity": 8, "raman_active": true, "kinetic_energy": "S 60%, Zn 35%"}, {"frequency_cm-1": 140, "symmetry": "B (∥ c)", "relative_intensity": 0, "raman_active": true, "kinetic_energy": "Zn 59%, Al 21%, S 20%"}, {"frequency_cm-1": 211, "symmetry": "E (⊥ c)", "relative_intensity": 10, "raman_active": true, "kinetic_energy": "S 50%, Zn 27%, Al 19%"}, {"frequency_cm-1": 245, "symmetry": "A", "relative_intensity": null, "raman_active": true, "kinetic_energy": "S 100%", "motion": "bends BS₄ groups"}, {"frequency_cm-1": 283, "symmetry": "B (∥ c)", "relative_intensity": 11, "raman_active": true, "kinetic_energy": "S 83%", "motion": "bends BS₄ groups"}, {"frequency_cm-1": 325, "symmetry": "E (⊥ c)", "relative_intensity": 16, "raman_active": true, "kinetic_energy": "S 68%, Al 18%", "motion": "stretches Zn–S"}, {"frequency_cm-1": 332, "symmetry": "A", "relative_intensity": null, "raman_active": true, "kinetic_energy": "S 100%", "motion": "turns BS₄ groups"}, {"frequency_cm-1": 344, "symmetry": "B (∥ c)", "relative_intensity": 18, "raman_active": true, "kinetic_energy": "S 72%", "motion": "bends BS₄ groups"}, {"frequency_cm-1": 415, "symmetry": "A", "relative_intensity": null, "raman_active": true, "kinetic_energy": "S 100%", "motion": "stretches B–S symmetrically"}, {"frequency_cm-1": 446, "symmetry": "E (⊥ c)", "relative_intensity": 73, "raman_active": true, "kinetic_energy": "S 53%, Al 47%", "motion": "stretches Al–S"}, {"frequency_cm-1": 458, "symmetry": "B (∥ c)", "relative_intensity": 25, "raman_active": true, "kinetic_energy": "S 60%, Al 40%", "motion": "stretches Al–S"}, {"frequency_cm-1": 592, "symmetry": "B (∥ c)", "relative_intensity": 41, "raman_active": true, "kinetic_energy": "B 88%", "motion": "stretches B–S antisymmetrically"}, {"frequency_cm-1": 649, "symmetry": "E (⊥ c)", "relative_intensity": 100, "raman_active": true, "kinetic_energy": "B 86%", "motion": "stretches B–S antisymmetrically"}]}, "structure": {"cell": {"a": 5.352, "c": 9.155}, "sites": [["Zn", "2a", 0, 0, 0], ["Al", "2b", 0, 0, 0.5], ["B", "2c", 0, 0.5, 0.25], ["S", "8g", 0.213, 0.2765, 0.36]], "relaxed_in": "r²SCAN", "starting_structure": "a calculated one, made by putting other elements into a structure from the Materials Project or the Crystallography Open Database and relaxing it with the learned potential PET-OMat"}, "ground_state": {"method": "r²SCAN", "program": "dft", "energy_above_hull_meV_per_atom": 28, "magnetic_order": "none"}, "notes_on_the_results": {"notes": ["The Born charges, as means over directions and each element's atoms, are 2.03 for Zn, 2.67 for Al, 1.84 for B and −1.64 for S. A line's dipole needn't follow from the mean Born charges, since their principal values run from −2.15 to −0.97 for S."]}, "run_times": {"this_property": ["r²SCAN DFPT Γ-point phonons, permittivity and Born charges with their ground state (7 atoms, 75 k-points, further k-points of its own for the field's response): 27 s on 4 vCPUs (Intel Xeon 6975P-C)."]}}